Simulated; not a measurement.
{"formula": "Sc2Sn3", "space_group": "Fdd2", "property": "optical response and colour of a metal", "method": {"name": "r²SCAN", "program": "dft", "known_error": "In our tests on 21 metals, its reflectance near 633 nm missed the measured one by 4 percentage points in the median, but by 19 to 28 in copper, TiN and AuAl₂, and in an earlier test by 38 in VN."}, "notes": ["The spectrum is that of independent particles, without local fields or spin–orbit coupling. The free electrons' damping isn't calculated, but taken as 0.1 eV. The transitions between bands are smeared by 0.1 eV, and their lifetimes, which would smooth peaks and dips, are left out.", "A reflectance is a flat surface's at normal incidence, and the colour is that of its mirror reflection in daylight. They and ε are means over polarisations. The film is free-standing and has that mean ε, and the sunlight is AM1.5G. The sphere is far smaller than the wavelength, and a value for a range is a mean over photon energy.", "The lowest plasmon is taken as the first energy at which ε₁ rises through zero with an ε₂ under 2, or under 5 if that zero is sharp. The strongest peak of energy loss can lie far higher. Over 8 eV ε₁ often grazes zero, so the plasmon can be many eV wide, and another zero could have counted. Its energy hasn't been tested against measurement."], "structure": {"cell": {"a": 10.454, "b": 14.968, "c": 5.942}, "sites": [["Sc", "16b", 0.0323, 0.1959, 0], ["Sn", "8a", 0, 0, 0.0539], ["Sn", "16b", 0.0552, 0.103, 0.5324]], "relaxed_in": "r²SCAN", "starting_structure": "a calculated one from the Alexandria database"}, "values": {"unscreened_plasma_energy_of_free_electrons_eV": 3.16, "least_unscreened_plasma_energy_over_polarisations_eV": 2.91, "polarisation_of_plasmon_and_onset": "along b", "lowest_plasmon_eV": 14.37, "interband_onset_eV": null, "reflectance_percent": {"450 nm": 59, "550 nm": 58, "633 nm": 59, "650 nm": 60}, "permittivity_at_633_nm": {"ε1": -2.8, "ε2": 26}, "interband_ε2": {"0.5 eV": 76, "0.75 eV": 64, "1 eV": 57, "1.25 eV": 45, "1.5 eV": 34, "2 eV": 25, "3 eV": 18, "5 eV": 9.5}, "plasmonic_quality_−ε1/ε2_at_633_nm": 0.11, "colour_CIELAB": {"L*": 81, "a*": 1, "b*": 0, "C*": 1}, "sunlight_absorbed_by_an_opaque_piece_percent": 37, "daylight_through_a_10_nm_film_percent": 18, "width_of_hyperbolic_range_eV": 0.0, "absorption_of_a_small_sphere_in_water_um2_per_um3": {"400 to 700 nm": 12, "700 to 1350 nm": 3.9}, "mean_interband_ε2_from_800_to_2500_nm": 55}, "ground_state": {"method": "r²SCAN", "program": "dft", "energy_above_hull_meV_per_atom": 84, "magnetic_order": "none"}, "notes_on_the_results": {"notes": ["The free electrons' plasma energy is 3.16 eV (3.1 along a, 3.4 along b and 2.9 along c). The plasmon is given for light polarised along b, where the crystal conducts best. That polarisation's ε₁ first rises through zero at 0.41 eV, but with an ε₂ of 95 that is too damped to count as a plasmon. The lowest zero that is sharp, or has little loss, is the plasmon at 14.37 eV.", "For light polarised along b, the ε₂ of the transitions between bands is already over 1 at 0.3 eV, the lowest energy that is looked at, so no onset is given. A clear window, in which it stays under 1 just above the plasmon, is looked for only where the plasmon lies under 5 eV.", "At 633 nm, by axis, ε is −1.9 + 25i along a, 0.64 + 23i along b and −7.3 + 31i along c. Depending on the polarisation, it reflects 58% along a, 55% along b and 65% along c, a contrast of 10 points.", "The absorption of a small sphere of it in water has no strong, clear peak between 0.5 and 5 eV, but rises to 55 μm² per μm³ by 5 eV. The sphere's plasmon needs ε₁ near −3.5 and a small ε₂.", "From 0.64 eV to 1.23 eV, ε₁ is negative for one polarisation and positive for another, and that is the widest of several such stretches. But to count as hyperbolic it has to be larger in size than ε₂ in both, and no such range is 0.05 eV wide. Within that stretch it comes nearest at 0.97 eV, where ε is 14 + 61i along a, −12 + 55i along b and 8.3 + 61i along c."]}, "run_times": {"this_property": ["r²SCAN single point with independent-particle optics (10 atoms, 240 k-points, 120-point k-mesh for the optics, 151 bands, k·p interpolation between the k-points): 2.0 min on 4 vCPUs (AMD EPYC)."]}}